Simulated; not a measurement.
{"formula": "Ba12FeSi3S20", "space_group": "Pm", "property": "surface energy and band edges", "of": {"face": "(1 1 0)", "terminations": ["2 S, with 2 Ba at 0.19 Å and Ba at 0.42 Å beneath it as cut", "2 S, with 2 Ba at 0.17 Å and 2 Ba at 0.44 Å beneath it as cut"]}, "method": {"name": "r²SCAN+rVV10 on a slab", "program": "dft"}, "notes": ["The cut breaks 17.1 Ba–S (3.02 to 3.72 Å) bonds per nm², besides 1.3 Ba–S (3.79 to 3.80 Å) contacts, for the two new faces together.", "The slab's two sides differ, so its energy and stress are their means, and any pair of numbers is in the order of the terminations.", "The slab is bare and stoichiometric. A learned potential (PET-OMat) chose its cut.", "The remaining notes are on the crystal's structure and ground state.", "Without a U, the gap in r²SCAN+rVV10 of a compound with moments on an open d shell can be several times too narrow.", "r²SCAN+rVV10 can choose the wrong magnetic order, or give one to a crystal that really has none."], "caution": "Some of these results are doubtful; see the notes after them.", "structure": {"cell": {"a": 8.536, "b": 9.531, "c": 11.88, "beta": 91.11}, "sites": [["Ba", "1a", 0, 0, 0], ["Ba", "1a", 0.2923, 0, 0.4903], ["Ba", "1b", 0.4936, 0.5, 0.4511], ["Ba", "1b", 0.7765, 0.5, 0.9513], ["Ba", "2c", 0.3134, 0.273, 0.792], ["Ba", "2c", 0.4733, 0.2294, 0.1582], ["Ba", "2c", 0.8011, 0.2374, 0.6514], ["Ba", "2c", 0.9656, 0.2696, 0.2947], ["Fe", "1a", 0.7049, 0, 0.3831], ["Si", "1a", 0.5808, 0, 0.8753], ["Si", "1b", 0.0811, 0.5, 0.5718], ["Si", "1b", 0.1962, 0.5, 0.0706], ["S", "1a", 0.0641, 0, 0.7252], ["S", "1a", 0.2095, 0, 0.2382], ["S", "1a", 0.3691, 0, 0.9643], ["S", "1a", 0.5362, 0, 0.6989], ["S", "1a", 0.7581, 0, 0.2007], ["S", "1a", 0.9223, 0, 0.4865], ["S", "1b", 0.0383, 0.5, 0.748], ["S", "1b", 0.2398, 0.5, 0.2472], ["S", "1b", 0.406, 0.5, 0.9804], ["S", "1b", 0.5672, 0.5, 0.71], ["S", "1b", 0.7101, 0.5, 0.2058], ["S", "1b", 0.8693, 0.5, 0.4785], ["S", "2c", 0.0756, 0.3143, 0.0275], ["S", "2c", 0.2007, 0.3142, 0.5308], ["S", "2c", 0.5799, 0.1952, 0.4217], ["S", "2c", 0.7019, 0.1852, 0.918]], "relaxed_in": "r²SCAN+rVV10", "starting_structure": "a calculated one from the Materials Project", "slab": {"atoms": 216, "thickness_A": 19.1, "surface_cell": {"a": 11.88, "b": 25.59, "gamma": 89.3}}}, "values": {"mean_surface_energy_J_per_m2": null, "ionisation_energy_eV": null, "electron_affinity_eV": null}, "ground_state": {"method": "r²SCAN+rVV10", "program": "dft", "energy_above_hull_meV_per_atom": 4, "magnetic_order": "antiferromagnetic"}, "notes_on_the_results": {"notes": ["As cut, the slab seems to have an electric field inside, from a polar cut or from charge that passes between its sides, and it wasn't relaxed. Another termination of this face needn't have one. Such a field tilts a slab's levels, and makes its energy depend on its thickness. So its figures are unreliable, and none is given as a value."], "on_the_method": {"known_error": "None applies, since it gives no value."}}, "run_times": {"this_property": ["The learned potential PET-OMat, first guess at the structure, which DFT may not use (72 atoms): 14 s on 4 vCPUs (AMD EPYC).", "The learned potential PET-OMat, screening and relaxations of candidate slabs, 8 runs: from 12 s (at most 96 atoms) to 8.9 min (at most 200 atoms, 8 faces) on 16 vCPUs, summing to 19 min.", "r²SCAN+rVV10 single point, 21 runs (spin-polarised): from 7.3 min (216 atoms, 6 k-points, cell with vacuum) to 74 min (216 atoms, 21 k-points, cell with vacuum) on 32 vCPUs, summing to 7.4 h.", "r²SCAN+rVV10 single point, 16 runs (spin-polarised): from 69 s (72 atoms, 24 k-points) to 21 min (144 atoms, 12 k-points, cell with vacuum) on 16 vCPUs, summing to 89 min.", "r²SCAN+rVV10 relaxation in a fixed cell, 3 runs (spin-polarised, cell with vacuum): from 5.7 min (72 atoms, 6 k-points, 6 steps) to 7.2 min (144 atoms, 6 k-points, 6 steps) on 16 vCPUs, summing to 19 min.", "r²SCAN+rVV10 relaxation in a fixed cell, 8 runs (spin-polarised, cell with vacuum): from 3.8 min (144 atoms, 4 k-points, 6 steps) to 46 min (216 atoms, 10 k-points, 6 steps) on 32 vCPUs, summing to 2.0 h.", "r²SCAN+rVV10 single point with band energies, 3 runs (spin-polarised): from 21 s (72 atoms, 4 k-points, bands at 1 k-point) to 29 min (144 atoms, 12 k-points, bands at 17 k-points, cell with vacuum) on 16 vCPUs, summing to 30 min.", "r²SCAN+rVV10 single point with band energies, 2 runs (216 atoms, 15 k-points, bands at 9 k-points, spin-polarised, cell with vacuum): 29 to 51 min each on 32 vCPUs (Intel Xeon).", "HSE06 single point with band energies, 2 runs (72 atoms, 4 k-points, bands at 3 k-points, spin-polarised): 3.2 to 3.4 min each on 32 vCPUs (AMD EPYC).", "PBEsol+U single point, 4 runs (72 atoms, 2 k-points, spin-polarised): 44 to 68 s each on 4 vCPUs (AMD EPYC), summing to 3.6 min.", "PBEsol+U search for the lowest filling of the orbitals (72 atoms, 2 k-points, spin-polarised, light settings): 2.0 min on 4 vCPUs (AMD EPYC).", "HSE06 single point (72 atoms, 4 k-points, spin-polarised, cell with vacuum): 15 min on 16 vCPUs (Intel Xeon).", "HSE06 single point, out of memory, 3 runs (144 atoms, spin-polarised, cell with vacuum): from 22 s (3 k-points) to 90 s (4 k-points) on 16 vCPUs, summing to 2.8 min.", "Together these used 393 vCPU-hours.", "These runs were for 9 cuts of its faces together."]}}